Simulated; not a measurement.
{"formula": "Sr8Pd5Pt", "space_group": "I-4", "property": "orbital make-up of the electronic states", "method": {"name": "r²SCAN, with Löwdin's projections of the states", "program": "our DFT code", "known_error": "In our tests on 61 crystals, our DFT code and VASP agreed within 0.05 eV on a centre and 1 point on a share nine times in ten, but another choice of orbitals often changes a share by 10 to 60% of itself, and typically moves a centre by 0.1 eV, or by 0.3 for an early metal's d and 0.7 for a metal's p."}, "notes": ["Our DFT code projects the states on free atoms' orbitals, made orthogonal by Löwdin's method, and our own script averages over energy, so counts and shares are approximate.", "A shell's centre is the mean energy of the middle 80% of its filled states, over all its element's atoms, and its marks are the means around their 10% and 90% points. Its count includes its share of the bonds, so a formally empty shell has one too.", "Energies are from the Fermi level, and states are counted down to −12 eV. A shell may have gaps between its marks, so its centre is a mean and needn't be a level. Weight in a distant band can pull a mark far out, and the centre too.", "Densities of states are of both spins, and are converged to about 5%, except beside narrow peaks and in dips. Those at the Fermi level are averaged over about 0.1 eV, so beside a steep edge they take in its tail.", "The rest of the states lies in shells that aren't named, such as most elements' outer s, or in no orbital, as between the atoms. Most metals' empty p shells aren't projected on, so their neighbours' counts and shares take in part of that weight.", "The empty d shell of Sr is projected on for the shares, and not for the counts.", "The d shell of Sr is wide enough to take in part of the neighbours' states, so its weight at the Fermi level can be too high.", "These states are calculated without spin–orbit coupling, which would split Pt 5d."], "structure": {"cell": {"a": 9.351, "c": 9.328}, "sites": [["Sr", "8g", 0.0631, 0.3164, 0.9441], ["Sr", "8g", 0.0657, 0.1866, 0.3109], ["Pd", "2a", 0, 0, 0], ["Pd", "8g", 0.1232, 0.2499, 0.628], ["Pt", "2c", 0, 0.5, 0.25]], "relaxed_in": "r²SCAN", "starting_structure": "a calculated one from the Alexandria database"}, "values": {"filled_shells": {"Pd 4d": {"electrons_per_atom": 9.8, "centre_eV": -2.64, "lower_mark_eV": -3.0, "upper_mark_eV": -2.3}, "Pt 5d": {"electrons_per_atom": 9.6, "centre_eV": -2.72, "lower_mark_eV": -3.1, "upper_mark_eV": -2.3}}, "states_at_the_fermi_level_per_eV_per_atom": 0.38, "mean_states_per_eV_per_atom_in_ranges_from_the_fermi_level": {"−1.5 to 0 eV": 0.25, "−0.3 to 0 eV": 0.3, "0 to 0.3 eV": 0.4, "0 to 1.5 eV": 0.62}, "shares_at_the_fermi_level_percent": {"Sr 4d": 58, "Pd 4d": 5, "Pt 5d": 1, "the rest": 35}, "states_at_the_fermi_level_per_eV_per_atom_of_its_element": {"Sr 4d": 0.38, "Pd 4d": 0.054, "Pt 5d": 0.071}}, "ground_state": {"method": "r²SCAN", "program": "our DFT code", "energy_above_hull_meV_per_atom": 48, "magnetic_order": "none"}, "notes_on_the_results": {"notes": ["Within 1.5 eV of the Fermi level the density of states, per eV and atom and averaged over about 0.1 eV, is highest (1.02) at +1.30 eV. Unaveraged, it is under 0.002, as in a gap or a very light band, from about −0.98 to −0.73 eV."]}, "run_times": {"this_property": ["Our DFT code, r²SCAN single point with density of states, 2 runs (14 atoms, 6×6×6 k-mesh, 10×10×10 k-mesh for the density of states): 1.8 to 2.2 min each on 16 vCPUs (AMD EPYC).", "Of these, the runs added for the analysis of the shells (methods run: r²SCAN) used 36 vCPU-minutes.", "Of these, the runs added for the analysis of the Fermi level (methods run: r²SCAN) used 29 vCPU-minutes.", "A calculation may also rest on runs that weren't added for it."]}}